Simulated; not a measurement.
{"formula": "Sc5Pb3", "space_group": "P6_3/mcm", "property": "relaxed structure and ground state", "method": {"name": "B3LYP", "program": "dft", "in_general": "The crystal is relaxed with density functional theory in a plane-wave PAW code, using B3LYP, a hybrid functional that was fitted to molecules, with a fifth of exact exchange, with spin. DFT starts from a learned potential's guess (PET-MAD or PET-OMat) where that lies near the starting structure, and from the starting structure too where the guess goes far. A few collinear magnetic orders are tried wherever a moment survives, and the relaxation keeps the starting symmetry unless such an order lowers it. All this is at 0 K, for perfectly ordered crystals, without zero-point energy, spin–orbit coupling, a Hubbard U or long-range dispersion forces. Here r²SCAN relaxes each crystal first and searches its magnetic orders. B3LYP then relaxes it again on a coarser k-mesh, and its energy is corrected to the usual mesh by the change that r²SCAN shows between the two. In HSE06, where we tested it, that leaves an error of about 2 meV per atom in an insulator, and up to 20 in a metal. Where both functionals give a crystal no moments and a gap of over 0.15 eV, and r²SCAN shows that the coarser mesh displaces its structure, that is corrected in the same way."}, "notes": ["B3LYP began from r²SCAN's result, and ran on a coarser k-mesh. Its energy is corrected to the usual mesh by the change that r²SCAN shows between the two, which in a metal leaves it uncertain by 5 to 20 meV per atom."], "values": {"volume_Å3_per_atom": 24.86, "density_g_per_cm3": 7.07, "formation_energy_eV_per_atom": -0.549, "band_gap_eV": 0.0, "magnetic_order": "none"}, "structure": {"cell": {"a": 8.56, "c": 6.269}, "sites": [["Sc", "4d", "1/3", "2/3", 0], ["Sc", "6g", 0.2345, 0, 0.25], ["Pb", "6g", 0.6088, 0, 0.25]], "relaxed_in": "B3LYP", "starting_structure": "a measured one from the Crystallography Open Database", "before_relaxation": {"space_group": "P6_3/mcm", "cell": {"a": 8.467, "c": 6.158}, "sites": [["Sc", "4d", "1/3", "2/3", 0], ["Sc", "6g", 0.24, 0, 0.25], ["Pb", "6g", 0.606, 0, 0.25]]}}, "measured": ["Measured at an unlisted temperature: a = 8.467 Å and c = 6.158 Å (Jeitschko and Parthé, Acta Crystallographica 19, 275, 1965; COD 2310215). The relaxed volume is 4.0% larger. In the measured cell, the relaxed fractional coordinates put every atom within 0.05 Å of its measured place."], "notes_on_the_results": {"notes": ["Relaxed Sc₅Pb₃: space group P6_3/mcm, 16 atoms in the primitive cell, 24.86 Å³ per atom, 7.07 g/cm³", "Neighbours: Sc1 has 6 Pb at 3.07 Å and 8 Sc (2 at 3.13 and 6 at 3.71 Å). Sc2 has 5 Pb (2 at 2.92, 1 at 3.20 and 2 at 3.41 Å) and 10 Sc (2 at 3.48, 4 at 3.71 and 4 at 3.72 Å). Pb has 9 Sc at 2.92 to 3.41 Å. The shortest Pb–Pb distance is 3.65 Å.", "Formation energy: −0.549 eV per atom, from hcp Sc (space group P6_3/mmc, ferromagnetic in the lowest state that our search found in B3LYP, unlike the real metal) and fcc Pb (space group Fm-3m).", "Magnetism: no moments. r²SCAN gives moments, which didn't survive in B3LYP. Weak ones can be lost as a run starts, so that isn't certain.", "r²SCAN had relaxed the crystal to 24.25 Å³ per atom.", "Band gap (B3LYP): none, so it is a metal."]}, "run_times": {"this_calculation": ["The learned potential PET-MAD, first guess at the structure, which DFT may not use (16 atoms): 13 s on 4 vCPUs (AMD EPYC).", "r²SCAN single point, 10 runs (16 atoms): from 6 s (36 k-points) to 2.0 min (96 k-points, spin-polarised, light settings) on 4 vCPUs, summing to 6.4 min.", "r²SCAN single point, 3 runs (spin-polarised, light settings): from 43 s (16 atoms, 96 k-points) to 96 s (32 atoms, 48 k-points) on 16 vCPUs, summing to 3.1 min.", "r²SCAN relaxation (16 atoms, 150 k-points, 5 steps): 7 s on 16 vCPUs (AMD EPYC).", "r²SCAN single point (16 atoms, 96 k-points, spin-polarised, light settings): 2.0 min on 4 vCPUs (Intel Xeon 6975P-C).", "B3LYP single point, 3 runs (16 atoms, 36 k-points): from 2.2 min to 4.7 min (spin-polarised) on 16 vCPUs (AMD EPYC), summing to 11 min.", "B3LYP relaxation (16 atoms, 36 k-points, 4 steps): 4.8 min on 16 vCPUs (AMD EPYC).", "Together these used 5.7 vCPU-hours."]}}